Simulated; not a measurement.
{"formula": "SrHgGeS4", "space_group": "Ama2", "property": "orbital make-up of the electronic states", "method": {"name": "r²SCAN+rVV10, with Löwdin's projections of the states", "program": "our DFT code", "known_error": "In our tests on 61 crystals, our DFT code and VASP agreed within 0.05 eV on a centre and 1 point on a share nine times in ten, but another choice of orbitals often changes a share by 10 to 60% of itself, and typically moves a centre by 0.1 eV, or by 0.3 for an early metal's d and 0.7 for a metal's p."}, "notes": ["Our DFT code projects the states on free atoms' orbitals, made orthogonal by Löwdin's method, and our own script averages over energy, so counts and shares are approximate.", "A shell's centre is the mean energy of the middle 80% of its filled states, over all its element's atoms, and its marks are the means around their 10% and 90% points. Its count includes its share of the bonds, so a formally empty shell has one too.", "Energies are from the valence-band top, and states are counted down to −17 eV. A shell may have gaps between its marks, so its centre is a mean and needn't be a level. Weight in a distant band can pull a mark far out, and the centre too.", "The shares of the highest filled and the lowest empty state are means over any states that are degenerate with them. Those within 0.3 eV can differ, since a flatter band nearby can outweigh that state.", "The empty d shell of Sr is projected on for the shares, and not for the counts.", "The d shell of Sr is wide enough to take in part of the neighbours' states, so its weight in the filled states can be too high.", "These states are calculated without spin–orbit coupling, which would split Hg 5d.", "The remaining notes are on the crystal's structure and ground state.", "The gap in r²SCAN+rVV10 is typically 20 to 30% too narrow, by our tests."], "caution": "Some of these results are doubtful; see the notes after them.", "values": {"filled_shells": {"Hg 5d": {"electrons_per_atom": 9.9, "centre_eV": -6.24, "lower_mark_eV": -6.8, "upper_mark_eV": -4.9}, "Ge 4s": {"electrons_per_atom": 1.2, "centre_eV": -10.16, "lower_mark_eV": -14.1, "upper_mark_eV": -6.2}, "Ge 4p": {"electrons_per_atom": 2.2, "centre_eV": null, "lower_mark_eV": null, "upper_mark_eV": -2.8}, "S 3p": {"electrons_per_atom": 4.9, "centre_eV": -2.25, "lower_mark_eV": -5.5, "upper_mark_eV": -0.7}}, "shares_within_0.3_eV_of_the_valence_band_top_percent": {"S 3p": 88, "Hg 5d": 7, "Sr 4d": 2, "Ge 4p": 1, "the rest": 3}, "shares_within_0.3_eV_of_the_conduction_band_bottom_percent": {"S 3p": 35, "Ge 4s": 10, "Sr 4d": 8, "Ge 4p": 3, "Hg 5d": 1, "the rest": 43}, "shares_of_the_highest_filled_state_percent": {"S 3p": 89, "Hg 5d": 7, "Sr 4d": 1, "the rest": 2}, "shares_of_the_lowest_empty_state_percent": {"S 3p": 33, "Ge 4s": 29, "Sr 4d": 19, "Ge 4p": 1, "the rest": 18}}, "structure": {"cell": {"a": 10.33, "b": 10.274, "c": 6.448}, "sites": [["Sr", "4a", 0, 0, 0], ["Hg", "4b", 0.25, 0.1718, 0.449], ["Ge", "4b", 0.25, 0.285, 0.9846], ["S", "4b", 0.25, 0.0962, 0.8065], ["S", "4b", 0.25, 0.4372, 0.7479], ["S", "8c", 0.0792, 0.2732, 0.1943]], "relaxed_in": "r²SCAN+rVV10", "starting_structure": "a calculated one, made by putting other elements into a structure from the Materials Project or the Crystallography Open Database and relaxing it with the learned potential PET-OMat"}, "ground_state": {"method": "r²SCAN+rVV10", "program": "our DFT code", "energy_above_hull_meV_per_atom": 0, "magnetic_order": "none"}, "notes_on_the_results": {"notes": ["Part of Ge 4p lies far down, among the s bands, which pull its lower mark down to −12.5 eV, and can pull its centre too, which comes out at −6.62 eV, so neither is given as a value.", "The rest of the states lies in shells that aren't named, such as most elements' outer s, or in no orbital, as between the atoms. At the conduction-band bottom it is so large that the named shells are a poor description. Most metals' empty p shells aren't projected on, so their neighbours' counts and shares take in part of that weight."]}, "run_times": {"this_property": ["Our DFT code, r²SCAN+rVV10 single point with density of states, 2 runs (14 atoms, 75 k-points, 600-point k-mesh for the density of states): 32 s each on 16 vCPUs (AMD EPYC).", "Of these, the runs added for the analysis of the shells (methods run: r²SCAN+rVV10) used 8.5 vCPU-minutes.", "Of these, the runs added for the analysis of the band edges (methods run: r²SCAN+rVV10) used 8.5 vCPU-minutes.", "A calculation may also rest on runs that weren't added for it."]}}